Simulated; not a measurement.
{"formula": "ZrMnAu6", "space_group": "C2/m", "property": "Mössbauer parameters", "of": {"nucleus": "197Au"}, "method": {"name": "r²SCAN", "program": "dft", "known_error": "Those of linear gold(I) were 11 to 38% too small, and those of square-planar gold(III) up to 1.9 mm/s off, most of all where the measured one is near zero. These runs use the DFT code's usual PAW data, as the ground state did."}, "notes": ["The hyperfine field rests on the calculated magnetic order, leaves out its orbital and dipolar parts, which can be as large, and isn't given as a value. It has hardly been tested at this nucleus, and may be several times off.", "Spin–orbit coupling is left out, which can move the gradients at and beside Au. In our tests it moved some heavy elements' by next to nothing, and Bi's in Bi₂Se₃ by over half.", "The gradients are those of the magnetic state, whose order, uneven filling of the orbitals or slight distortion can give a site a gradient or an asymmetry that the structure's symmetry forbids.", "Where the asymmetry is near 1, the signs and Vzz's axis say little.", "The line was fitted to shifts from −1.47 to +2.45 mm/s, so one outside that range may be further off.", "The remaining notes are on the crystal's structure and ground state.", "r²SCAN can give a metal moments that are too large, or that the real one lacks, and can choose the wrong order."], "caution": "Some of these results are doubtful; see the notes after them.", "values": {"sites": {"Au1": {"isomer_shift_mm_per_s": null, "quadrupole_splitting_mm_per_s": -0.7, "Vzz_1e21_V_per_m2": -6.35, "asymmetry": 0.44, "Vzz_axis": "at 34° to its shortest bond (to Mn)", "contact_hyperfine_field_T": null}, "Au2": {"isomer_shift_mm_per_s": null, "quadrupole_splitting_mm_per_s": -0.47, "Vzz_1e21_V_per_m2": -3.99, "asymmetry": 0.88, "Vzz_axis": "at 60° to its shortest bond (to Au)", "contact_hyperfine_field_T": null}, "Au3": {"isomer_shift_mm_per_s": null, "quadrupole_splitting_mm_per_s": 0.33, "Vzz_1e21_V_per_m2": 2.7, "asymmetry": 0.98, "contact_hyperfine_field_T": null}}}, "structure": {"cell": {"a": 9.07, "b": 4.198, "c": 8.406, "beta": 117.9}, "sites": [["Zr", "2a", 0, 0, 0], ["Mn", "2c", 0, 0, 0.5], ["Au", "4i", 0.2478, 0, 0.8708], ["Au", "4i", 0.252, 0, 0.3789], ["Au", "4i", 0.5, 0, 0.2502]], "relaxed_in": "r²SCAN", "starting_structure": "a calculated one from the Alexandria database"}, "ground_state": {"method": "r²SCAN", "program": "dft", "energy_above_hull_meV_per_atom": 47, "magnetic_order": "ferromagnetic"}, "notes_on_the_results": {"notes": ["The parameters are for atoms at rest. Velocities are for the γ ray of 77.3 keV. The splitting has the sign of eQVzz, for the ground level's tabulated quadrupole moment Q of +547 mb (Stone, IAEA, INDC(NDS)-0833, 2021). A site's number counts its element's sites in the structure's order.", "At Au1 the isomer shift comes out as +2.72 mm/s.", "At Au1 the calculation gives a contact hyperfine field of −36.3 T, counted as positive along the crystal's net spin moment.", "At Au2 the isomer shift comes out as +1.80 mm/s.", "At Au2 the calculation gives a contact hyperfine field of −84.3 T, counted as positive along the crystal's net spin moment.", "At Au3 the isomer shift comes out as +1.51 mm/s.", "At Au3, a coarser mesh of k-points changes the quadrupole splitting by 0.02 mm/s.", "At Au3 the asymmetry is so near 1 that the quadrupole splitting and Vzz have no sign.", "At Au3 the calculation gives a contact hyperfine field of −27.7 T, counted as positive along the crystal's net spin moment.", "By Löwdin's projections in the DFT code, Au1's d orbitals hold 9.64 electrons, and dxy + dx²−y² − (dxz + dyz)/2 − dz² is +0.01, with z along the axis of Vzz; Au2's d orbitals hold 9.72 electrons, and dxy + dx²−y² − (dxz + dyz)/2 − dz² is 0.00, with z along the axis of Vzz; Au3's d orbitals hold 9.69 electrons, and dxy + dx²−y² − (dxz + dyz)/2 − dz² is −0.02, with z along the axis of Vzz. These counts move charge from anions to cations, so they compare only between sites with like neighbours, and to about 0.03 electron. A positive imbalance makes Vzz more positive, but uneven p orbitals, which aren't counted, often outweigh it.", "The isomer shift is against a source in Pt, from the density at the nucleus by a straight line that is fitted to the measured shifts of 12 sites. It misses those by nearly a fifth of their range, so the shift isn't given as a value."]}, "run_times": {"this_property": ["r²SCAN single point with electric field gradients (8 atoms, 2,880 k-points, spin-polarised): 3.7 min on 16 vCPUs (Intel Xeon).", "r²SCAN single point with electric field gradients on a coarser k-mesh as a check (8 atoms, 1,344 k-points, spin-polarised): 64 s on 16 vCPUs (Intel Xeon).", "r²SCAN single point (8 atoms, 768 k-points, spin-polarised): 66 s on 16 vCPUs (AMD EPYC).", "Together these used 94 vCPU-minutes."]}}